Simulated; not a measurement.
{"material": "amorphous Al₆₀La₃₄Ta₆ oxide", "nominal_atomic_percent": {"Al": 23.44, "La": 13.28, "O": 60.94, "Ta": 2.34}, "how_its_cells_were_made": "The learned potential PET-MAD-S 1.6 cooled 6 melts of about 98 atoms (starting temperature 3400 to 3900 K) at 74 to 85 K/ps, with its pressure corrected to DFT's, to 45% of their starting temperature, and then to 300 K in a few ps. VASP, in r²SCAN+rVV10 without spin, then relaxed each glass's atoms and volume at 0 K. Springs kept the hot anions from pairing. So fast a quench leaves more disorder than a real glass has, and the composition may really crystallise or unmix.", "cell": "Number 6 of 6. One cell's values scatter about the glass's.", "atoms_in_the_cell": {"Al": 24, "La": 13, "O": 63, "Ta": 3}, "structure": {"method": "A learned potential's quench, last relaxed in r²SCAN+rVV10 by our DFT code.", "cubic_cell_side_angstrom": 11.16, "positions_angstrom": {"Al": [[0.82, 0.43, 0.91], [8.18, 1.61, 9.68], [2.74, 10.19, 7.0], [5.31, 8.78, 3.45], [1.06, 6.71, 1.53], [7.38, 0.02, 3.69], [8.57, 4.64, 9.8], [4.57, 8.98, 9.07], [3.71, 10.1, 0.91], [9.56, 7.0, 0.21], [6.31, 5.79, 4.16], [10.18, 1.12, 2.79], [7.62, 5.24, 1.48], [7.6, 2.8, 7.23], [3.17, 6.59, 10.39], [3.48, 3.72, 9.04], [6.22, 5.71, 8.83], [4.85, 1.61, 1.99], [5.11, 4.24, 6.35], [5.89, 3.5, 10.88], [2.11, 1.27, 9.24], [5.13, 0.84, 10.14], [7.48, 8.79, 4.89], [2.71, 8.73, 3.53]], "La": [[1.02, 9.02, 9.86], [3.43, 4.37, 2.77], [8.51, 6.1, 6.82], [7.65, 2.97, 3.84], [1.22, 3.93, 6.69], [3.95, 7.12, 6.59], [5.65, 0.28, 6.6], [8.42, 10.09, 0.89], [8.68, 9.44, 8.58], [0.41, 3.65, 10.78], [1.87, 1.17, 4.32], [10.8, 4.69, 3.46], [10.8, 9.04, 3.45]], "O": [[1.23, 4.94, 1.66], [1.68, 3.8, 4.33], [2.99, 7.82, 9.03], [8.45, 0.87, 2.44], [5.86, 5.7, 7.09], [7.91, 0.81, 5.18], [10.61, 10.71, 1.63], [7.47, 1.29, 8.07], [1.7, 8.84, 6.51], [3.37, 0.37, 6.05], [5.16, 4.37, 9.52], [10.73, 8.15, 8.1], [3.47, 2.09, 2.94], [9.32, 2.97, 9.93], [3.82, 1.91, 9.55], [3.93, 9.57, 2.54], [10.51, 7.08, 1.73], [6.07, 1.14, 3.13], [4.41, 9.03, 10.89], [7.08, 9.01, 10.41], [4.95, 3.16, 1.13], [7.31, 4.47, 11.1], [3.64, 4.02, 7.27], [2.6, 4.97, 9.98], [5.32, 10.7, 9.02], [4.8, 5.04, 4.79], [6.5, 7.51, 4.18], [10.77, 5.6, 7.18], [1.64, 10.02, 3.91], [2.02, 10.34, 0.63], [0.51, 1.8, 2.0], [9.11, 2.89, 6.38], [8.83, 0.09, 10.18], [4.31, 9.32, 7.28], [8.93, 4.41, 2.23], [0.92, 1.24, 10.53], [4.64, 0.42, 0.66], [6.27, 5.11, 2.57], [1.92, 6.19, 6.24], [9.98, 5.46, 10.6], [9.87, 8.58, 10.67], [5.47, 7.34, 9.23], [1.77, 7.29, 0.08], [6.15, 10.0, 4.55], [1.7, 2.92, 8.75], [10.56, 0.18, 4.29], [7.91, 6.33, 9.15], [10.44, 7.36, 5.15], [9.95, 2.56, 3.93], [8.41, 9.58, 3.6], [2.15, 10.83, 8.55], [7.73, 5.1, 4.92], [6.54, 1.89, 10.46], [6.17, 8.74, 1.83], [4.01, 8.04, 4.45], [1.7, 7.44, 2.97], [0.51, 1.74, 6.2], [7.59, 4.15, 8.32], [6.13, 2.83, 6.2], [7.83, 6.89, 0.82], [4.57, 6.49, 0.39], [7.86, 8.47, 6.53], [9.79, 11.0, 7.14]], "Ta": [[6.02, 7.79, 0.2], [9.89, 1.14, 5.87], [0.44, 7.33, 6.62]]}}, "density": {"method": "The volume that VASP's r²SCAN+rVV10 gave after the learned potential's quench.", "known_error": "It was 4% from the measured density (root mean square) in 45 oxide glasses and dense films.", "g_per_cm3": 4.78}, "thermal_conductivity": {"method": "Calculated by the harmonic theory of Allen and Feldman, in r²SCAN+rVV10 without spin, by our plane-wave PAW DFT code. That relaxed the cell's atoms again at its volume, to 0.003 eV/Å, and found its force constants by perturbation theory, at 500 eV and Γ. They were interpolated to 4×4×4 wavevectors, with the long-ranged forces of the Born charges. A mode's diffusivity sums its couplings to the others by the heat flux, and we gave that sum's delta function a Gaussian's standard deviation of 1.2 meV, which is four spacings of the lower half of the modes. The modes have Bose–Einstein statistics, and the structure is frozen at every temperature. Anharmonicity, the long free paths of sound waves, any electrons' heat and a film's interfaces are left out.", "known_error": "It usually reads low, and it failed its check on films. For about 55 bulk oxide glasses at room temperature, it gave a median 0.8 of the measured value, and 0.65 to 1.1 for eight in ten. About a quarter of those were measured as diffusivities, which we multiplied by our own heat capacities. For 19 oxide and nitride films the median was 0.8 too, but that range was 0.5 to 1.6, and it predicted the changes between one laboratory's films no better than assuming none. In–Zn and In–Ga–Zn oxides read 0.45 to 0.75, and no oxide of Hf or Zr could be checked. Other temperatures are nearly unchecked, and the cold values can be much lower still, as Si₃N₄'s was at 100 K.", "at_300_k_w_per_m_k": 0.822, "along_x_y_and_z_at_300_k_w_per_m_k": [0.813, 0.863, 0.79], "by_temperature_w_per_m_k": {"100 K": 0.384, "150 K": 0.548, "200 K": 0.67, "250 K": 0.758, "300 K": 0.822, "400 K": 0.904, "500 K": 0.951, "600 K": 0.979}}, "dielectric_response": {"method": "Perturbation theory in r²SCAN+rVV10 by our DFT code, on a shifted 2×2×2 mesh, with the ions' part from the harmonic modes at Γ. One soft mode can dominate that part in a cell.", "known_error": "These weren't themselves checked against measurements. In 356 oxide cells both constants were a median 2% above those of a method in VASP, whose static constant erred by about 25% against measured oxides. That one was 1.6 to 1.8 times too high for five of nine films with much La or Zr, and only 0.4 to 0.6 of the four highest measured constants, those of Nb₂O₅, SrTa₂O₆, LaLuO₃ and a bismuth borate.", "electronic_dielectric_constant": 3.39, "static_dielectric_constant": 13.9, "mean_born_charges_e": {"Al": 2.72, "La": 4.03, "O": -2.12, "Ta": 5.18}}, "run_times": ["r²SCAN+rVV10 relaxation, perturbation theory with a field and Allen–Feldman sums in our DFT code (103 atoms): 529 s on 16 vCPUs (AMD EPYC)."]}